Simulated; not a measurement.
{"formula": "YOF", "space_group": "Pnma", "property": "electronic permittivity and Born charges", "method": {"name": "HSE06 perturbation theory, with the ions held, on the structure from r²SCAN", "program": "dft", "known_error": "In our tests of HSE06 on 19 crystals without moments, the electronic permittivity was typically 2% from the measured one, and at worst 35% too low."}, "notes": ["The indices and the reflectance, at normal incidence, hold well below the gap and above the vibrations, and the polarisability is by Clausius and Mossotti's relation. A single permittivity is a mean over directions, and the single index and the reflectance follow from the mean electronic permittivity. The principal indices are listed lowest first, and the birefringence is their spread.", "Tensors have x along a and y in the plane of a and b, and a Born tensor is that of the atom at its site's listed position, with a row for each direction of the field.", "The structure's stability wasn't tested in HSE06.", "The remaining notes are on the crystal's structure and ground state.", "The gap in r²SCAN is typically 20 to 30% too narrow, by our tests."], "structure": {"cell": {"a": 10.961, "b": 3.697, "c": 4.064}, "sites": [["Y", "4c", 0.1014, 0.25, 0.2467], ["O", "4c", 0.0165, 0.25, 0.7449], ["F", "4c", 0.2736, 0.25, 0.5884]], "relaxed_in": "r²SCAN", "starting_structure": "a calculated one from the Alexandria database"}, "values": {"electronic_permittivity": 3.0, "refractive_index": 1.73, "principal_refractive_indices": [1.659, 1.757, 1.778], "birefringence": 0.12, "reflectance_below_the_gap": 0.072, "electronic_polarisability_Å3_per_formula_unit": 3.93, "electronic_permittivity_tensor": [[2.75, 0, 0], [0, 3.09, 0], [0, 0, 3.16]], "born_charges_e": [{"site": "Y", "mean": 3.6, "tensor": [[3.24, 0, 0.07], [0, 3.75, 0], [0.09, 0, 3.82]]}, {"site": "O", "mean": -2.27, "tensor": [[-1.59, 0, 0.01], [0, -2.43, 0], [0.01, 0, -2.77]]}, {"site": "F", "mean": -1.34, "tensor": [[-1.65, 0, -0.38], [0, -1.32, 0], [-0.36, 0, -1.05]]}]}, "measured": ["Measured on YOF (orthorhombic): refractive index 1.76 (at 589 nm)."], "ground_state": {"method": "r²SCAN", "program": "dft", "energy_above_hull_meV_per_atom": 19, "magnetic_order": "none"}, "notes_on_the_results": {"notes": ["The remaining notes are on the crystal's structure and ground state.", "The crystal lies 19 meV per atom above another structure of this formula, a measured one (COD 2106385) in space group R-3m."]}, "run_times": {"this_property": ["HSE06 single point (12 atoms, 18 k-points): 8 s on 16 vCPUs (AMD EPYC).", "HSE06 DFPT permittivity and Born charges with their ground state (12 atoms, 18 k-points): 2.1 min on 16 vCPUs (AMD EPYC).", "Together these used 36 vCPU-minutes."]}}